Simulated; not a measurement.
{"formula": "Y7O6F9", "space_group": "C2", "property": "Bader charges", "method": {"name": "r²SCAN, with Bader's analysis of the density", "program": "our DFT code", "known_error": "In our tests on over 100 crystals, our DFT code's and VASP's mean charges of an element differed by 0.01 e in the median, and by about 0.3 e at most, in perchlorates, where our DFT code's match a calculation with all the electrons."}, "notes": ["Sites are numbered by element in the order of the structure's list, and are given only where an element's atoms differ by 0.05 e or more.", "A Bader charge is not an oxidation state: in a salt it's usually smaller, and in an alloy it also counts how the atoms share the space.", "Our own script averages the atoms' charges, and gives any maximum of the density on a bond between two like atoms of a non-metal or metalloid to those atoms.", "The remaining notes are on the crystal's structure and ground state.", "The gap in r²SCAN is typically 20 to 30% too narrow, by our tests."], "structure": {"cell": {"a": 38.525, "b": 5.526, "c": 5.437, "beta": 90.17}, "sites": [["Y", "4c", 0.0352, 0.0018, 0.2102], ["Y", "4c", 0.0352, 0.5028, 0.7912], ["Y", "4c", 0.1063, 0.0326, 0.7995], ["Y", "4c", 0.1061, 0.5282, 0.2069], ["Y", "4c", 0.1764, 0.5, 0.7887], ["Y", "4c", 0.1771, 0.9743, 0.2112], ["Y", "4c", 0.2495, 0.0494, 0.7761], ["O", "2a", 0, 0.2408, 0], ["O", "2a", 0, 0.7405, 0], ["O", "4c", 0.0718, 0.2768, 0.0186], ["O", "4c", 0.0716, 0.7773, 0.9849], ["O", "4c", 0.1431, 0.7519, 0.976], ["O", "4c", 0.1451, 0.2517, 0.0319], ["O", "4c", 0.216, 0.7701, 0.9618], ["F", "2b", 0, 0.3201, 0.5], ["F", "2b", 0, 0.8191, 0.5], ["F", "4c", 0.0658, 0.1769, 0.5291], ["F", "4c", 0.0659, 0.678, 0.4732], ["F", "4c", 0.1306, 0.3685, 0.5575], ["F", "4c", 0.1325, 0.8609, 0.4572], ["F", "4c", 0.1941, 0.6153, 0.4074], ["F", "4c", 0.1947, 0.132, 0.5932], ["F", "4c", 0.2144, 0.2703, 0.047], ["F", "4c", 0.2498, 0.4238, 0.6127]], "relaxed_in": "r²SCAN", "starting_structure": "a calculated one from the Materials Project"}, "values": {"mean_charges_e": {"Y": 2.3, "O": -1.43, "F": -0.84}, "charges_of_unlike_sites_e": {"Y1": 2.29, "Y2": 2.3, "Y3": 2.29, "Y4": 2.29, "Y5": 2.31, "Y6": 2.3, "Y7": 2.34}, "mean_basin_volumes_Å3": {"Y": 12.2, "O": 14.1, "F": 13.3}}, "ground_state": {"method": "r²SCAN", "program": "our DFT code", "energy_above_hull_meV_per_atom": 13, "magnetic_order": "none"}, "run_times": {"this_property": ["Our DFT code, r²SCAN single point with Bader charges (44 atoms, 70 k-points): 51 s on 16 vCPUs (AMD EPYC)."]}}